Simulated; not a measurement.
{"formula": "CdMoTeO6", "space_group": "P-42_1m", "property": "relaxed structure and ground state", "method": {"name": "SCAN", "program": "VASP 6.6.1", "in_general": "The crystal is relaxed with density functional theory in VASP, a plane-wave PAW code, using SCAN, a meta-GGA functional, with spin. DFT starts from a learned potential's guess (PET-MAD or PET-OMat) where that lies near the starting structure, and from the starting structure too where the guess goes far. A few collinear magnetic orders are tried wherever a moment survives, and the relaxation keeps the starting symmetry unless such an order lowers it. All this is at 0 K, for perfectly ordered crystals, without zero-point energy, spin–orbit coupling, a Hubbard U or long-range dispersion forces. VASP gives the energies, forces and stresses, and our own optimiser moves the atoms and the cell, with the stress corrected for the finite cutoff."}, "structure": {"cell": {"a": 5.27, "c": 9.075}, "sites": [["Cd", "2a", 0, 0, 0], ["Mo", "2c", 0, 0.5, 0.3147], ["Te", "2c", 0, 0.5, 0.7403], ["O", "4e", 0.1821, 0.6821, 0.4294], ["O", "4e", 0.283, 0.783, 0.7871], ["O", "4e", 0.307, 0.807, 0.1243]], "relaxed_in": "SCAN", "starting_structure": "a measured one from the Crystallography Open Database", "before_relaxation": {"space_group": "P-42_1m", "cell": {"a": 5.286, "c": 9.066}, "sites": [["Cd", "2a", 0, 0, 0], ["Mo", "2c", 0, 0.5, 0.314], ["Te", "2c", 0, 0.5, 0.7424], ["O", "4e", 0.1803, 0.6803, 0.4299], ["O", "4e", 0.2821, 0.7821, 0.7872], ["O", "4e", 0.309, 0.809, 0.1231]]}}, "values": {"volume_Å3_per_atom": 14.0, "density_g_per_cm3": 5.69, "formation_energy_eV_per_atom": -1.655, "band_gap_eV": 3.46, "least_direct_gap_eV": 3.55, "magnetic_order": "none"}, "measured": ["Measured at an unlisted temperature: a = 5.286 Å and c = 9.066 Å (Zhao et al., Journal of Materials Chemistry C, 2013; COD 7233205). The relaxed volume is 0.5% smaller. In the measured cell, the relaxed fractional coordinates put every atom within 0.02 Å of its measured place."], "notes_on_the_results": {"notes": ["Relaxed CdMoTeO₆: space group P-42_1m, 18 atoms in the primitive cell, 14.00 Å³ per atom, 5.69 g/cm³", "Neighbours: Cd has 8 O (4 at 2.22 and 4 at 2.70 Å). Mo has 4 O (2 at 1.71 and 2 at 1.86 Å) [MoO₄ tetrahedron, angles 105 to 121°]. Te has 4 O (2 at 1.89 and 2 at 2.15 Å, the nearest two 99° apart). O1 has 1 Mo at 1.71 Å. O2 has 1 Mo at 1.86 Å, 1 Te at 2.15 Å (Mo–O–Te 139°) and 2 Cd at 2.70 Å. O3 has 1 Te at 1.89 Å and 2 Cd at 2.22 Å. The shortest Cd–Cd distance is 3.73 Å and Cd–Mo 3.89 Å.", "The strongest bonds, judged by their lengths, form layers, and the shortest contact between those is O–O at 3.02 Å.", "Formation energy: −1.655 eV per atom, from hcp Cd (space group P6_3/mmc), bcc Mo (space group Im-3m), trigonal Te (space group P3_121) and O₂ molecules.", "Magnetism: no moments survive from a start with parallel spins.", "Band gap (SCAN): 3.46 eV, indirect, from a point near k = (0.21, 0.08, 0.5) to a point near k = (0.46, 0, 0.5). The least direct gap is 3.55 eV, at a point near k = (0.45, 0.06, 0.5). Here k is in the reciprocal axes of the conventional cell."]}, "run_times": {"this_calculation": ["VASP, SCAN single point (18 atoms, 18 k-points, spin-polarised, light settings): 4.3 min on 4 vCPUs (AMD EPYC).", "The learned potential PET-OMat, finite-difference Hessian to precondition DFT's relaxation, 2 runs (18 atoms): 7 to 10 s each on 4 vCPUs (AMD EPYC).", "VASP, SCAN relaxation (18 atoms, 18 k-points, 5 steps): 11 min on 4 vCPUs (AMD EPYC).", "VASP, SCAN relaxation (18 atoms, 96 k-points, 3 steps): 6.0 min on 16 vCPUs (AMD EPYC).", "VASP, SCAN single point with band energies (18 atoms, 36 k-points, bands at 135 k-points): 33 min on 4 vCPUs (AMD EPYC).", "Together these used 4.8 vCPU-hours."]}}